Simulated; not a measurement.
{"formula": "Sr3Au2", "space_group": "R-3", "property": "barrier to an atom's migration", "of": {"atom": "Sr", "mechanism": "vacancy", "path": "the easiest that leads in all three directions"}, "method": {"name": "r²SCAN in a supercell, on paths from nudged elastic bands in the learned potential PET-MAD", "program": "The DFT code, with UPET 0.3.1 and ASE 3.30 for the paths", "known_error": "For vacancies in eight pure metals in our tests, plain r²SCAN missed measured barriers by 0.12 eV on average."}, "notes": ["The barrier is the least energy, above the lowest form of one isolated vacancy, at which the hops that were found join into one network in three directions. The energy to make the vacancy, its binding to other defects, and zero-point motion are left out.", "The supercell has 60 atoms and repeats every 12.7 Å, with the crystal's lattice held. The vacancy is neutral, since the crystal is a metal.", "The potential's own figures and the size corrections come from structures that the learned potential PET-MAD relaxed and DFT didn't. The potential was trained on r²SCAN.", "Each energy has its own size correction, for the strain between the defect and its periodic copies, which the potential finds in a cell of 240 atoms.", "An element's sites are numbered in the order in which the structure lists them.", "The search follows a limited number of forms and hops, and can miss a lower path.", "Fixed settings of the search for hops, unless a run says otherwise: BFGS relaxes the defect's forms to 0.015 eV/Å or for 150 steps, whichever comes first. Each hop is first relaxed halfway along, in up to 5 of the roomiest ways past the atoms in between. Only hops that may bear on a barrier, and a few more, get a band, by one of those ways. Another way gets one only if its middle lies below that band's top, so a lower way can be missed. A band starts with 5 to 9 images between its ends, and has springs of 1 eV/Å² and the improved tangent. FIRE moves it to 0.3 eV/Å or for 25 steps, and then, with its top image climbing and looser limits for the others, to 0.04 eV/Å or for 80 steps. A band that passes a resting place is split there. A top image that hasn't settled is then moved on its own, by BFGS. A hop is given up if its ends relax to other places, if over 0.12 eV/Å is left on its top image, or if an atom jumps over 2.2 Å between images. In a larger cell BFGS relaxes each form and saddle to 0.01 eV/Å or for 110 steps, with a saddle kept from moving along its unstable mode, or along its band if none is found. It counts as lost there if its fastest atom's distance to one of its 4 nearest neighbours changes by over 0.3 Å. Any band still running 120 minutes into the search is stopped, and so is any relaxation at 180 minutes.", "Fixed settings of the denser bands in PET-MAD: up to 12 hops that still have no saddle, and may decide the easiest path or the barrier that was asked for, get such bands from two starts, and keep the lower. Those have 7 to 35 images between their ends, whatever number the run has set, and springs of 5 eV/Å². FIRE moves them whole for up to 250 steps, and only then do their top images climb, by BFGS. They are given up 220 minutes into the search, and in this potential the search's other two limits on time are 180 minutes longer than usual.", "Fixed settings of DFT's correction of a hop: it takes up to 10 quasi-Newton steps, which start from the potential's force constants and move no atom over 0.2 Å. They end once the next is predicted to change the energy by under 0.02 eV, or 0.06 after the last that is allowed, and that change is added. A saddle whose first forces reach 0.15 eV/Å (rms) is also tested by a step off it, if any step is left.", "The values leave out spin–orbit coupling."], "caution": "Some of these results are doubtful; see the notes after them.", "structure": {"cell": {"a": 9.653, "c": 18.552}, "sites": [["Sr", "3a", 0, 0, 0], ["Sr", "6c", 0, 0, 0.2006], ["Sr", "18f", 0.0115, 0.2624, 0.5931], ["Au", "18f", 0.0239, 0.6115, 0.5673]], "relaxed_in": "r²SCAN", "starting_structure": "a measured one from the Crystallography Open Database"}, "values": {"barrier_in_all_three_directions_eV": 1.09, "hops_calculated_in_DFT": [{"between": "Sr1 and Sr3", "length_Å": 3.82, "saddle_above_the_lowest_form_eV": 0.92}, {"between": "Sr2 and Sr3", "length_Å": 3.88, "saddle_above_the_lowest_form_eV": 1.09}], "neighbours_of_the_moving_atom": {"at_the_limiting_saddle": "3 Au at 2.98 to 3.10 Å and 5 Sr at 3.94 to 4.50 Å", "nearest_other_atom_there": "Au at 4.39 Å", "nearest_Au_there_had_they_not_moved": "2.56 to 2.88 Å", "nearest_Au_when_it_is_on_its_lattice_site": "5 at 3.21 to 3.65 Å"}, "size_correction_in_the_barrier_eV": -0.04, "by_the_learned_potential_alone": {"barrier_in_all_three_directions_eV": 1.14, "energies_along_the_limiting_hop_without_size_correction_eV": [0.7, 0.79, 0.94, 1.11, 1.18, 1.17, 1.05, 0.89, 0.81], "limiting_hop_bows_by_Å": 0.1}}, "ground_state": {"method": "r²SCAN", "program": "dft", "energy_above_hull_meV_per_atom": 0, "magnetic_order": "none"}, "notes_on_the_results": {"notes": ["As the potential relaxes it, without DFT, the vacancy is lowest at Sr1. It is 0.69 eV higher at Sr2 and 0.79 eV higher at Sr3.", "For the vacancy, DFT's energy is that of a structure which the potential relaxed and DFT didn't, since DFT's forces on it were already small. The path also needs 1 other kind of hop, with a lower saddle, which this calculation left to the potential. Only hops between Sr's own sites were tried, though in an alloy a path through another element's may be lower.", "On the potential's vacancy and saddle, r²SCAN found forces of 0.03 eV/Å (rms). Relaxing the saddle in r²SCAN moved atoms by up to 0.14 Å. That took 1 step for the saddle.", "Of 9 candidate hops, the potential has a finished band for 4. With no correction for the cell's size, it has the limiting hop's top at 1.18 eV. The lowest hops that this calculation left to the potential are one from Sr1 to Sr2, of 3.72 Å along c, with its top at 0.78 eV; one from Sr3 to Sr3, of 4.04 Å, at 1.50 eV. Those with no finished band include one from Sr3 to Sr3, of 4.25 Å, whose roughly relaxed middle lies at 1.72 eV.", "The easiest path takes 1.09 eV, by a calculation that rests partly on structures which only the potential relaxed.", "In the supercell the potential has 1.18 eV for the saddle that limits its own easiest path, and on the same structures, with no atom moved, a second potential, PET-OMat, has 0.91 eV."]}, "run_times": {"this_property": ["The learned potential PET-MAD, relaxations and nudged elastic bands for a vacancy's hops, then single points of the smaller cell in PET-OMat (59 atoms, at least 4 paths, minima and saddles relaxed again with 239 atoms): 95 s on 16 vCPUs (AMD EPYC).", "The learned potential PET-MAD, finite-difference Hessian to precondition DFT's steps, 3 runs (59 atoms): 35 to 47 s each on 4 vCPUs (AMD EPYC), summing to 2.1 min.", "r²SCAN single point, 5 runs (59 atoms, 54 k-points): 2.3 to 4.2 min each on 16 vCPUs (AMD EPYC), summing to 17 min.", "Together these used 5.1 vCPU-hours."]}}